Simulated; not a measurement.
{"formula": "ScRh3B2", "space_group": "P6/mmm", "property": "magnetic moments under pressure", "method": {"name": "r²SCAN, from cells of slightly less and more volume with the shape and atoms relaxed, at 0 K", "program": "dft", "known_error": "In our tests of r²SCAN on three strongly magnetic metals, the net moment's fall with pressure was within 12% of the measured one in two of them, but three times too small in YFe₂, and in 29 crystals whose d ln m/d ln V was 1 or more, another meta-GGA found no magnetic order in half, and typically differed by a factor of two in the rest."}, "notes": ["The remaining notes are on the crystal's structure and ground state.", "r²SCAN can give a metal moments that are too large, or that the real one lacks, and can choose the wrong order."], "caution": "The crystal's structure or ground state is in some doubt; see the notes after the results.", "structure": {"cell": {"a": 5.475, "c": 2.9}, "sites": [["Sc", "1a", 0, 0, 0], ["Rh", "3g", 0.5, 0, 0.5], ["B", "2c", "1/3", "2/3", 0]], "relaxed_in": "r²SCAN", "starting_structure": "a calculated one, made by putting other elements into a structure from the Materials Project or the Crystallography Open Database and relaxing it with the learned potential PET-OMat"}, "values": {"log_moment_slope_with_log_volume": 1.7, "hydrostatic_bulk_modulus_GPa": 231}, "ground_state": {"method": "r²SCAN", "program": "dft", "energy_above_hull_meV_per_atom": 23, "magnetic_order": "antiferromagnetic", "kind_of_order_is_decided_in_this_method": false}, "notes_on_the_results": {"notes": ["With 2% less and more volume (steps of 0.02 in ln V), and the shape and atoms relaxed, in the same magnetic order, the pressure changes by +4.84 and −4.42 GPa, which is a bulk modulus of 231 GPa. Each 1% of volume changes a by 0.38% and c by 0.24%.", "The integral of the spin density's size, which is 0.05 μB per atom, changes by −3.07% when squeezed and by +3.72% when stretched, so d ln m/d ln V is 1.70.", "The remaining notes are on the crystal's structure and ground state.", "The magnetic order is undecided, since the lowest states are too close to rank with confidence."]}, "run_times": {"this_property": ["r²SCAN relaxation in a fixed cell, 8 runs (12 atoms, 616 k-points, spin-polarised): from 18 s (1 step) to 33 s (3 steps) on 16 vCPUs (AMD EPYC), summing to 3.5 min."]}}